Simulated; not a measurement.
{"formula": "BaSr7Mo8O24", "space_group": "P2", "property": "a calculation that gave no result", "of": {"calculation": "the spins' linear response", "settings": {"transition": "Néel", "functional": "r2SCAN"}}, "method": {"name": "the spins' linear response, for the crystal as relaxed in r²SCAN+U (U = 2.7 eV on Mo)", "program": "dft"}, "notes": ["The remaining notes are on the crystal's structure and ground state.", "The gap in r²SCAN+U may be too narrow, but a U on Mo or W can also open a gap in a crystal that is really a metal.", "r²SCAN+U can choose the wrong magnetic order, or give one to a crystal that really has none.", "With a U, an order of the d orbitals can distort a crystal far more than it really does."], "structure": {"cell": {"a": 7.892, "b": 8.129, "c": 8.077, "beta": 90.08}, "sites": [["Ba", "1a", 0, 0, 0], ["Sr", "1a", 0, 0.4987, 0], ["Sr", "1b", 0, 0.0047, 0.5], ["Sr", "1b", 0, 0.5002, 0.5], ["Sr", "1c", 0.5, 0.0134, 0], ["Sr", "1c", 0.5, 0.5113, 0], ["Sr", "1d", 0.5, 0.0168, 0.5], ["Sr", "1d", 0.5, 0.5193, 0.5], ["Mo", "2e", 0.2509, 0.2588, 0.2514], ["Mo", "2e", 0.2508, 0.2588, 0.7483], ["Mo", "2e", 0.251, 0.7567, 0.2511], ["Mo", "2e", 0.251, 0.7567, 0.7489], ["O", "2e", 0.0004, 0.2543, 0.7747], ["O", "2e", 0.0001, 0.7688, 0.7171], ["O", "2e", 0.22, 0.2345, 0.4953], ["O", "2e", 0.2208, 0.7302, 0.9948], ["O", "2e", 0.2404, 0.5125, 0.2746], ["O", "2e", 0.2409, 0.5036, 0.7248], ["O", "2e", 0.2654, 0.003, 0.2322], ["O", "2e", 0.2652, 0.013, 0.7682], ["O", "2e", 0.279, 0.2806, 0.005], ["O", "2e", 0.2851, 0.7793, 0.5051], ["O", "2e", 0.4996, 0.2688, 0.2814], ["O", "2e", 0.4999, 0.744, 0.2191]], "relaxed_in": "r²SCAN+U (U = 2.7 eV on Mo)", "starting_structure": "a guess, made by putting other elements into another crystal's structure, and relaxing or resizing it with learned potentials"}, "ground_state": {"method": "r²SCAN+U", "program": "dft", "energy_above_hull_meV_per_atom": 3, "magnetic_order": "antiferromagnetic"}, "notes_on_the_results": {"notes": ["The calculation in r²SCAN gave no ordering temperature. The response leaves out the U with which the crystal was relaxed. In this calculation its electrons settled in a metallic state, which is probably not their lowest, so there are no values.", "The remaining notes are on the crystal's structure and ground state.", "The crystal's structure is within 0.1 Å of space group Pmm2.", "The crystal's relaxation began in space group Pm-3m with 40 atoms in the primitive cell, and didn't keep that symmetry."]}, "run_times": {"this_calculation": ["r²SCAN single point (40 atoms, 36 k-points, spin-polarised, light settings): 71 s on 16 vCPUs (Intel Xeon)."]}}